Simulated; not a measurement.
{"formula": "ZnIn2", "space_group": "Fm-3m", "property": "plasma frequency and Fermi velocity", "method": {"name": "r²SCAN", "program": "The DFT code and BoltzTraP2 26.3.1", "known_error": "In our tests on 28 metals, its plasma frequencies missed the measured ones by 13% in the median and were mostly too high, most of all in the magnets Fe and FeSn, at 1.7 and 2.6 times the measured."}, "notes": ["BoltzTraP2 interpolated the bands from 256 irreducible k-points. The sums over the Fermi surface are at 300 K, without spin–orbit coupling. The plasma frequency is Drude's, unscreened. All electrons are taken to have one mean free path λ, which isn't calculated. Correlations that make electrons heavier are left out."], "caution": "The crystal's structure or ground state is in some doubt; see the notes after the results.", "values": {"plasma_frequency_eV": 8.79, "rms_fermi_velocity_1e5_m_per_s": 14.1, "resistivity_times_mean_free_path_1e-16_ohm_m2": 9.26}, "structure": {"cell": {"a": 6.542}, "sites": [["Zn", "4a", 0, 0, 0], ["In", "8c", 0.25, 0.25, 0.25]], "relaxed_in": "r²SCAN", "starting_structure": "a calculated one from the Alexandria database"}, "ground_state": {"method": "r²SCAN", "program": "dft", "energy_above_hull_meV_per_atom": 0, "magnetic_order": "none"}, "notes_on_the_results": {"notes": ["On their own k-mesh, these sums have 0.35 states per eV and atom at the Fermi level.", "The remaining notes are on the crystal's structure and ground state.", "Learned potentials relaxed some other structures of this formula and put them higher, and DFT didn't calculate them, so one may still be lower."]}, "run_times": {"this_property": ["r²SCAN single point with band energies, 5 runs (3 atoms, 9×9×9 k-mesh): from 5 s (bands at 45 k-points) to 13 s (bands at 320 k-points) on 4 vCPUs (Intel Xeon), summing to 42 s.", "BoltzTraP2, band interpolation and Boltzmann transport, 3 runs (3 atoms, 4 bands): from 7 s (256 irreducible k-points) to 11 s (104 irreducible k-points) on 4 vCPUs (AMD EPYC), summing to 29 s.", "Together these used 4.7 vCPU-minutes."]}}